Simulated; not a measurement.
{"formula": "Ba2PrPaO6", "space_group": "P2_1/c", "property": "refractive index and optical absorption", "method": {"name": "r²SCAN by independent particles, moved to HSE06's gap, without excitons, local fields, phonons or spin–orbit coupling", "program": "our DFT code", "known_error": "We have no test with 4f electrons held in the core, and in our tests on 54 other crystals with direct gaps over 1.2 eV, it missed the refractive index measured below the gap by 3% on average."}, "notes": ["The onsets share the error of HSE06's gap. In our three tests on gaps that end in an empty f level, HSE06 without spin–orbit coupling lay 0 to 1.1 eV above the measured optical gap.", "Coordinates of k are in the reciprocal axes of the conventional cell.", "The remaining notes are on the crystal's structure and ground state.", "Few compounds of Pa have been made, so a missing competing phase is likelier than usual.", "Pr is calculated as trivalent, with its 4f electrons held in the core, so their moment and levels are left out. Its PAW file is pslibrary's, regenerated with an added f projector that was set by agreement with VASP.", "Pr's filled 4f level can really lie above the anions' bands, and narrow the gap greatly.", "Where empty 5f levels set the gap, that in r²SCAN can be far narrower than a hybrid functional's, and we haven't tested it against measurement.", "With spin–orbit coupling a gap in r²SCAN is usually too narrow, so it needn't be nearer the real one than the gap without.", "The ground state's values with spin–orbit coupling are our DFT code's without it, plus the changes that VASP finds in r²SCAN, since our DFT code can't add it with our PAW files that hold 4f electrons in the core."], "caution": "Some of these results are doubtful; see the notes after them.", "structure": {"cell": {"a": 6.292, "b": 6.326, "c": 10.884, "beta": 125.16}, "sites": [["Ba", "4e", 0.2586, 0.0297, 0.7499], ["Pr", "2a", 0, 0, 0], ["Pa", "2d", 0.5, 0, 0.5], ["O", "4e", 0.1745, 0.0257, 0.2625], ["O", "4e", 0.272, 0.7023, 0.0456], ["O", "4e", 0.348, 0.2251, 0.0494]], "relaxed_in": "r²SCAN", "starting_structure": "a calculated one from the Alexandria database"}, "values": {"refractive_index_at_long_wavelengths": 1.93, "electronic_permittivity": 3.74, "refractive_index_at_589_nm": 1.96, "refractive_index_at_589_nm_by_polarisation": {"nearly perpendicular to the ab plane": 1.96, "along b": 1.96, "at 3° from a": 1.98}, "birefringence_at_long_wavelengths": 0.017, "birefringence_at_589_nm": 0.019, "abbe_number": 43, "onset_of_direct_absorption_at_1_per_μm_eV": 6.04, "onset_above_band_gap_eV": 0.67, "onset_of_direct_absorption_at_10_per_μm_eV": 6.29, "direct_absorption_at_589_nm_per_μm": 0, "efficiency_of_an_ideal_solar_cell_0.5_μm_thick_by_direct_absorption_percent": 0.0}, "ground_state": {"method": "r²SCAN", "program": "our DFT code", "energy_above_hull_meV_per_atom": 0, "magnetic_order_without_4f_moments": "none"}, "notes_on_the_results": {"notes": ["Every transition is moved up by 1.61 eV, which makes the least direct gap 5.51 eV, as in HSE06. The band gap in HSE06 is 5.37 eV, and without phonons nothing is absorbed between the two.", "The transition across r²SCAN's least direct gap, at the zone-boundary point k = (0.5, 0.5, −0.5), is forbidden or nearly so: its Kane energy 2|p|²/m is under 0.01 eV. The first transition at that point whose mean Kane energy is 1 eV or more lies 1.92 eV higher.", "Direct absorption that is under 1 per μm, but can still matter in a thick piece, begins at the least direct gap of 5.51 eV.", "The polarisations' onsets lie close together: their spread, from where one reaches 1 per μm to where all do, is 0.08 eV.", "Up to 13 eV, the mean ε₂, smoothed by 0.1 eV, has peaks of 6.1 at 8.6 eV and 3.6 at 12.3 eV.", "If p, d or f levels of Pa form a band edge, spin–orbit coupling mixes them, which can brighten a weak or forbidden transition, though not one that parity forbids. The 4f electrons of Pr are held in the core, so every transition from or to them is missing, and the real crystal can absorb light below these onsets. r²SCAN misplaces the f levels of Pa, so the transitions from or to them are unreliable.", "Spin–orbit coupling, which is left out, narrows the least direct gap by an estimated 0.42 eV, and may move the onsets by as much.", "The remaining notes are on the crystal's structure and ground state.", "The ground state's band edges weren't searched for again with spin–orbit coupling, so its gap with that may be too wide."]}, "run_times": {"this_property": ["Our DFT code, HSE06 single point with band energies (20 atoms, 18 k-points, bands at 7 k-points): 3.7 min on 16 vCPUs (Intel Xeon).", "Our DFT code, r²SCAN single point with independent-particle optics (20 atoms, 60 k-points, 205 bands, k·p interpolation between the k-points): 2.1 min on 4 vCPUs (Intel Xeon).", "Our DFT code, r²SCAN single point with independent-particle optics (20 atoms, 60 k-points, 1 k-point for the optics, 93 empty bands): 45 s on 4 vCPUs (Intel Xeon).", "Together these used 70 vCPU-minutes."]}}